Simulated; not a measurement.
{"formula": "Rb2NiOsO6", "space_group": "P-3m1", "property": "band gap", "method": {"name": "HSE06, without phonons or spin–orbit coupling, but for the values that name the coupling", "program": "dft", "known_error": "In our tests on 44 magnetic insulators of 3d metals, HSE06 missed the measured gap, mostly an edge of absorption, by 0.7 eV on average, and was usually too wide."}, "notes": ["Whether the gap is direct is judged in the zone of the magnetic cell, which is twice as large as the crystal's primitive cell and folds its bands.", "That is with the moments along c, and is only an estimate, since a magnet's band edges may be other states in the two methods.", "The remaining notes are on the crystal's structure and ground state.", "r²SCAN+U can choose the wrong magnetic order, or give one to a crystal that really has none."], "caution": "The crystal's structure or ground state is in some doubt; see the notes after the results.", "structure": {"cell": {"a": 6.053, "c": 5.038}, "sites": [["Rb", "2d", "1/3", "2/3", 0.2334], ["Ni", "1a", 0, 0, 0], ["Os", "1b", 0, 0, 0.5], ["O", "6i", 0.1418, 0.8582, 0.7225]], "relaxed_in": "r²SCAN+U (U = 2.4 eV on Ni)", "starting_structure": "a calculated one from the Alexandria database"}, "values": {"band_gap_eV": 1.89, "gap_type": "indirect, but nearly direct", "least_direct_gap_eV": 1.91, "band_gap_with_spin_orbit_eV": 1.84, "sizes_of_the_largest_moments_within_atomic_spheres_μB": {"Ni": 1.61}}, "ground_state": {"method": "r²SCAN+U", "program": "dft", "energy_above_hull_meV_per_atom": 158, "band_gap_eV": 0.95, "band_gap_with_spin_orbit_eV": 0.89, "magnetic_order": "antiferromagnetic", "kind_of_order_is_decided_in_this_method": false}, "notes_on_the_results": {"notes": ["The gap with spin–orbit coupling is HSE06's, less the 0.05 eV that the coupling takes from the gap in r²SCAN+U on this structure.", "The remaining notes are on the crystal's structure and ground state.", "The magnetic order is undecided, since the lowest states are too close to rank with confidence."]}, "run_times": {"this_property": ["HSE06 single point with band energies (20 atoms, 24 k-points, bands at 6 k-points, spin-polarised): 1.7 min on 16 vCPUs (Intel Xeon)."]}}